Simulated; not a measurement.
{"formula": "Y3Cu4Sn4", "space_group": "Immm", "property": "Mössbauer parameters", "of": {"nucleus": "119Sn"}, "method": {"name": "r²SCAN", "program": "dft", "known_error": "In our tests its isomer shifts missed 27 measured ones by 0.12 mm/s on average, and its splittings were typically a quarter off, and too large for tin(II)."}, "notes": ["The parameters are for atoms at rest. The splitting has the sign of eQVzz, for the excited nucleus's tabulated quadrupole moment Q of −132 mb (Stone, IAEA, INDC(NDS)-0833, 2021). A site's number counts its element's sites in the structure's order.", "The isomer shift is against CaSnO₃ or SnO₂, from the density at the nucleus by a straight line that is fitted to measured shifts. How well it ranks similar crystals hasn't been tested.", "Spin–orbit coupling is left out, which can move the gradients at and beside Sn. In our tests it moved some heavy elements' by next to nothing, and Bi's in Bi₂Se₃ by over half."], "values": {"sites": {"Sn1": {"isomer_shift_mm_per_s": 1.76, "quadrupole_splitting_mm_per_s": -0.92, "Vzz_1e21_V_per_m2": 10.7, "asymmetry": 0.45, "Vzz_axis": "along b (towards a neighbouring Sn)"}, "Sn2": {"isomer_shift_mm_per_s": 1.59, "quadrupole_splitting_mm_per_s": -0.95, "Vzz_1e21_V_per_m2": 10.9, "asymmetry": 0.57, "Vzz_axis": "along b"}}, "mean_isomer_shift_mm_per_s": 1.67}, "structure": {"cell": {"a": 4.453, "b": 6.933, "c": 14.659}, "sites": [["Y", "2a", 0, 0, 0], ["Y", "4j", 0.5, 0, 0.3684], ["Cu", "8l", 0, 0.3139, 0.3296], ["Sn", "4h", 0, 0.2024, 0.5], ["Sn", "4i", 0, 0, 0.2166]], "relaxed_in": "r²SCAN", "starting_structure": "a calculated one from the Materials Project"}, "ground_state": {"method": "r²SCAN", "program": "dft", "energy_above_hull_meV_per_atom": 0, "magnetic_order": "none"}, "notes_on_the_results": {"notes": ["By Löwdin's projections, Sn1's valence shell holds 1.35 s and 3.25 p electrons, of which the p orbital along the axis of Vzz holds 0.93 electrons, and the two across it 1.16 each on average; Sn2's valence shell holds 1.41 s and 3.47 p electrons, of which the p orbital along the axis of Vzz holds 1.09 electrons, and the two across it 1.19 each on average. These counts move charge from anions to cations, so they compare only between sites with like neighbours, and to about 0.03 electron. They can explain a change of tens of percent in a gradient, but no smaller one. In a few test crystals an s electron was worth about +3.6 mm/s of shift, and a p electron −0.4."]}, "run_times": {"this_property": ["r²SCAN single point with electric field gradients, 2 runs (11 atoms): 6 s (432 k-points) and 11 s (960 k-points) on 16 vCPUs (AMD EPYC).", "r²SCAN single point (11 atoms, 432 k-points): 14 s on 16 vCPUs (Intel Xeon).", "Together these used 8.3 vCPU-minutes."]}}